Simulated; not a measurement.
{"formula": "Mn2Sb3", "space_group": "R-3c", "property": "relaxed structure and formation energy", "method": {"name": "r²SCAN", "program": "dft", "known_error": "On magnetic metals in our tests, it missed measured formation enthalpies by 0.08 eV per atom and volumes by 2% on average. Its competing phases and elements may have used any of our builds. Put on one zero, their energies agreed within 0.13 meV per atom in nine of ten, but about one magnetic run in fifty ended in another state."}, "notes": ["A learned potential took the relaxation's first steps, and DFT finished it. No distortion of lower symmetry was looked for, except any that an order of spins or orbitals brings, so the crystal may be unstable against one.", "The values with spin–orbit coupling rest on a further run, with no atom moved and the spins started along c. All the others leave it out.", "The hull is built from a list of measured and predicted phases of these elements, in the same method. Most of those were relaxed by a learned potential and then loosely by DFT, which in a few left the potential's cell as it was.", "In our tests the cohesive energies of 22 transition metals missed by 0.4 eV per atom on average, and a compound carries its elements' errors in proportion.", "The states at the Fermi level are averaged over about 0.1 eV.", "Our list of phases has no other structure of this formula, so none was compared.", "r²SCAN can give a metal moments that are too large, or that the real one lacks, and can choose the wrong order.", "r²SCAN's large moments on Mn made several metals' volumes over 5% too large in our tests."], "caution": "Some of these results are doubtful; see the notes after them.", "values": {"formation_energy_eV_per_atom": -0.07, "energy_above_hull_meV_per_atom": 118, "cohesive_energy_eV_per_atom": 2.89, "band_gap_eV": 0.0, "states_at_fermi_level_per_eV_per_atom": 0.42, "unenhanced_sommerfeld_coefficient_mJ_per_K2_per_mol_of_atoms": 1.0, "density_g_per_cm3": 6.75, "volume_Å3_per_atom": 23.38, "magnetic_order": "antiferromagnetic", "kind_of_order_is_decided_in_this_method": true, "net_moment_μB_per_formula_unit": 0.0, "formation_energy_with_spin_orbit_eV_per_atom": -0.07, "band_gap_with_spin_orbit_eV": 0.0, "states_at_fermi_level_with_spin_orbit_per_eV_per_atom": 0.41, "dimensions_of_bonding": 3, "is_polar": false, "nearest_neighbours_Å": {"Mn–Sb": 2.67}, "neighbours": {"Mn": "6 Sb (3 at 2.67 and 3 at 2.76 Å) and 1 Mn at 2.85 Å", "Sb": "4 Mn (2 at 2.67 and 2 at 2.76 Å)"}, "shortest_distances_of_other_pairs_Å": {"Sb–Sb": 3.59}, "lowest_mixture_of_other_formulas": [{"formula": "MnSb", "space_group": "P6_3/mmc", "share_of_atoms": 0.8, "formation_energy_eV_per_atom": -0.235, "structure_is_from": "the Materials Project"}, {"formula": "Sb", "share_of_atoms": 0.2}], "energy_above_that_mixture_meV_per_atom": 118}, "structure": {"cell": {"a": 7.024, "c": 16.419}, "sites": [["Mn", "12c", 0, 0, 0.1633], ["Sb", "18e", 0.3371, 0, 0.25]], "relaxed_in": "r²SCAN", "before_relaxation": {"source": "a calculated one from the Alexandria database", "space_group": "R-3c", "cell": {"a": 6.689, "c": 16.922}, "sites": [["Mn", "12c", 0, 0, 0.1703], ["Sb", "18e", 0.3484, 0, 0.25]]}}, "notes_on_the_results": {"notes": ["The formation energy is relative to antiferromagnetic δ-Mn (lower in r²SCAN than its usual form) and rhombohedral Sb.", "In its magnetic order, a distortion shifts atoms by up to 0.02 Å, which is averaged out in the structure that is given."]}, "run_times": {"relaxation_and_ground_state": ["The learned potential PET-OMat, first guess at the structure, which DFT may not use (10 atoms): 9 s on 4 vCPUs (AMD EPYC).", "r²SCAN single point, 4 runs (10 atoms, spin-polarised): from 10 s (4×4×4 k-mesh) to 39 s (6×6×6 k-mesh, light settings) on 4 vCPUs (Intel Xeon), summing to 87 s.", "r²SCAN single point, 12 runs (spin-polarised): from 9 s (10 atoms, 6×6×6 k-mesh, light settings) to 57 s (10 atoms, 392 k-points) on 16 vCPUs (AMD EPYC), summing to 3.6 min.", "r²SCAN relaxation, 5 runs (spin-polarised): from 7 s (10 atoms, 196 k-points, 3 steps) to 29 s (20 atoms, 108 k-points, 6 steps) on 16 vCPUs (AMD EPYC), summing to 84 s.", "r²SCAN single point with band energies (20 atoms, 196 k-points, bands at 68 k-points, spin-polarised): 75 s on 16 vCPUs (AMD EPYC).", "r²SCAN single point with density of states (20 atoms, 49 k-points, 392-point k-mesh for the density of states, spin-polarised): 31 s on 16 vCPUs (AMD EPYC).", "r²SCAN+SOC single point with density of states (20 atoms, 49 k-points, 392-point k-mesh for the density of states): 63 s on 16 vCPUs (AMD EPYC).", "Together these used 2.2 vCPU-hours."]}}